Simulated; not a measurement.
{"series": "Core levels after adsorption of N2 on Ru(0001)", "what_changes": "how the surface is ended", "about": "These values are gathered from the members' own records, and the series may have further members that aren't given here. A pair of members is compared in the methods that have both. The methods disagree on it if two put it in opposite orders, each by more than any stated margin, and it's otherwise too close to tell if one is within that margin. Signs are counted likewise. A percentage is null where the mean size is within the margin. Agreement between methods doesn't show that they're right.", "quantities": [{"quantity": "N 1s binding energy from the Fermi level, in eV", "methods_and_checks": ["Plane-wave PAW DFT in VASP 6.6.1, as the difference of total energies with and without a core hole, corrected on a surface for the hole's periodic images. Each functional takes the same structure, which r²SCAN+rVV10 in our DFT code relaxed, mostly from a learned potential's proposal. Each element's binding energies are tied to one measured line, so the functionals' agreement on their size shows little, and it's their changes between members that test them. The runs have a frozen core, and on our test molecules r²SCAN's 2p shifts of Al, Si, P and S were on average 6 to 7% larger than all-electron PySCF's, by up to 0.6 eV, and some metals' were off by as large a share or more. A small shift whose initial- and final-state parts nearly cancel can be off by a larger one. A member with unlike atoms of an element gives the sort that its note names. Unless the quantity names an element, that atom can be of another element from one member to the next, as the one that binds comes first. Outside metals each face has its own zero, its vacuum level, so a change of binding energy between faces includes that of their potentials, and spectra wouldn't show it as it stands. Members can differ in their site and coverage, and their own records have the known errors."], "members": [{"member": "bare Ru(0001)", "note": "1s of N in N2, bonded to N, and to Ru of the surface", "r²SCAN": 400.33, "RPBE": 400.12, "PBEsol": 400.29}, {"member": "Ru(0001), with a quarter layer of O in hcp hollows (2×2)", "note": "1s of N in N2, bonded to N, and to Ru of the surface", "r²SCAN": 400.29, "RPBE": 400.08, "PBEsol": 400.26}], "agreement": {"margin": 0.1, "all methods": {"on_each_member's_sign": {"agree": 2, "disagree": 0}, "on_each_pair's_order": {"agree": 0, "disagree": 0, "too_close_to_tell": 1}}, "RPBE against r²SCAN": {"on_each_member's_sign": {"agree": 2, "disagree": 0}, "on_each_pair's_order": {"agree": 0, "disagree": 0, "too_close_to_tell": 1}, "mean_difference": -0.21, "mean_absolute_difference_as_percent_of_the_mean_size": 0.1, "mean_absolute_difference_in_changes_between_members_as_percent_of_their_mean_size": null}, "PBEsol against r²SCAN": {"on_each_member's_sign": {"agree": 2, "disagree": 0}, "on_each_pair's_order": {"agree": 0, "disagree": 0, "too_close_to_tell": 1}, "mean_difference": -0.035, "mean_absolute_difference_as_percent_of_the_mean_size": 0.0, "mean_absolute_difference_in_changes_between_members_as_percent_of_their_mean_size": null}}}, {"quantity": "shift from free N2's N bonded to N, in eV", "methods_and_checks": ["Plane-wave PAW DFT in VASP 6.6.1, as the difference of total energies with and without a core hole, corrected on a surface for the hole's periodic images. Each functional takes the same structure, which r²SCAN+rVV10 in our DFT code relaxed, mostly from a learned potential's proposal. Each element's binding energies are tied to one measured line, so the functionals' agreement on their size shows little, and it's their changes between members that test them. The runs have a frozen core, and on our test molecules r²SCAN's 2p shifts of Al, Si, P and S were on average 6 to 7% larger than all-electron PySCF's, by up to 0.6 eV, and some metals' were off by as large a share or more. A small shift whose initial- and final-state parts nearly cancel can be off by a larger one. A member with unlike atoms of an element gives the sort that its note names. Unless the quantity names an element, that atom can be of another element from one member to the next, as the one that binds comes first. Outside metals each face has its own zero, its vacuum level, so a change of binding energy between faces includes that of their potentials, and spectra wouldn't show it as it stands. Members can differ in their site and coverage, and their own records have the known errors."], "members": [{"member": "bare Ru(0001)", "note": "1s of N in N2, bonded to N, and to Ru of the surface; counted from free N2's N bonded to N", "r²SCAN": -4.51, "RPBE": -4.69, "PBEsol": -4.42}, {"member": "Ru(0001), with a quarter layer of O in hcp hollows (2×2)", "note": "1s of N in N2, bonded to N, and to Ru of the surface; counted from free N2's N bonded to N", "r²SCAN": -4.38, "RPBE": -4.57, "PBEsol": -4.32}], "agreement": {"margin": 0.1, "all methods": {"on_each_member's_sign": {"agree": 2, "disagree": 0}, "on_each_pair's_order": {"agree": 0, "disagree": 0, "too_close_to_tell": 1}}, "RPBE against r²SCAN": {"on_each_member's_sign": {"agree": 2, "disagree": 0}, "on_each_pair's_order": {"agree": 1, "disagree": 0}, "mean_difference": -0.185, "mean_absolute_difference_as_percent_of_the_mean_size": 4.2, "mean_absolute_difference_in_changes_between_members_as_percent_of_their_mean_size": 7.7}, "PBEsol against r²SCAN": {"on_each_member's_sign": {"agree": 2, "disagree": 0}, "on_each_pair's_order": {"agree": 0, "disagree": 0, "too_close_to_tell": 1}, "mean_difference": 0.075, "mean_absolute_difference_as_percent_of_the_mean_size": 1.7, "mean_absolute_difference_in_changes_between_members_as_percent_of_their_mean_size": 23.1}}}, {"quantity": "shift from the substrate's own line, of a surface atom that the species has changed, in eV", "methods_and_checks": ["Plane-wave PAW DFT in VASP 6.6.1, as the difference of total energies with and without a core hole, corrected on a surface for the hole's periodic images. Each functional takes the same structure, which r²SCAN+rVV10 in our DFT code relaxed, mostly from a learned potential's proposal. Each element's binding energies are tied to one measured line, so the functionals' agreement on their size shows little, and it's their changes between members that test them. The runs have a frozen core, and on our test molecules r²SCAN's 2p shifts of Al, Si, P and S were on average 6 to 7% larger than all-electron PySCF's, by up to 0.6 eV, and some metals' were off by as large a share or more. A small shift whose initial- and final-state parts nearly cancel can be off by a larger one. A member with unlike atoms of an element gives the sort that its note names. Unless the quantity names an element, that atom can be of another element from one member to the next, as the one that binds comes first. Outside metals each face has its own zero, its vacuum level, so a change of binding energy between faces includes that of their potentials, and spectra wouldn't show it as it stands. Members can differ in their site and coverage, and their own records have the known errors."], "members": [{"member": "bare Ru(0001)", "note": "3d5/2 of surface Ru bonded to 9 Ru, and to N of the species", "r²SCAN": -0.11, "RPBE": -0.1, "PBEsol": -0.1}, {"member": "Ru(0001), with a quarter layer of O in hcp hollows (2×2)", "note": "3d5/2 of surface Ru bonded to 9 Ru, and to N of the species", "r²SCAN": -0.24, "RPBE": -0.21, "PBEsol": -0.2}], "agreement": {"margin": 0.1, "all methods": {"on_each_member's_sign": {"agree": 1, "disagree": 0, "too_close_to_tell": 1}, "on_each_pair's_order": {"agree": 0, "disagree": 0, "too_close_to_tell": 1}}, "RPBE against r²SCAN": {"on_each_member's_sign": {"agree": 1, "disagree": 0, "too_close_to_tell": 1}, "on_each_pair's_order": {"agree": 1, "disagree": 0}, "mean_difference": 0.02, "mean_absolute_difference_as_percent_of_the_mean_size": 11.4, "mean_absolute_difference_in_changes_between_members_as_percent_of_their_mean_size": 15.4}, "PBEsol against r²SCAN": {"on_each_member's_sign": {"agree": 1, "disagree": 0, "too_close_to_tell": 1}, "on_each_pair's_order": {"agree": 0, "disagree": 0, "too_close_to_tell": 1}, "mean_difference": 0.025, "mean_absolute_difference_as_percent_of_the_mean_size": 14.3, "mean_absolute_difference_in_changes_between_members_as_percent_of_their_mean_size": 23.1}}}]}